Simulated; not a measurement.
{"formula": "KLiAgI3", "space_group": "P2_1/m", "property": "Bader charges", "method": {"name": "r²SCAN+rVV10, with Bader's analysis of the density", "program": "our DFT code", "known_error": "In our tests on over 100 crystals, our DFT code's and VASP's mean charges of an element differed by 0.01 e in the median, and by about 0.3 e at most, in perchlorates, where our DFT code's match a calculation with all the electrons."}, "notes": ["Sites are numbered by element in the order of the structure's list, and are given only where an element's atoms differ by 0.05 e or more.", "A Bader charge is not an oxidation state: in a salt it's usually smaller, and in an alloy it also counts how the atoms share the space.", "Our own script averages the atoms' charges, and gives any maximum of the density on a bond between two like atoms of a non-metal or metalloid to those atoms.", "The values leave out spin–orbit coupling.", "The remaining notes are on the crystal's structure and ground state.", "r²SCAN+rVV10 puts Cu's and Ag's filled d levels too high, so such a compound's gap is typically 1 to 2 eV too narrow, and can close.", "With spin–orbit coupling a gap in r²SCAN+rVV10 is usually too narrow, so it needn't be nearer the real one than the gap without."], "values": {"mean_charges_e": {"K": 0.83, "Li": 0.89, "Ag": 0.38, "I": -0.7}, "charges_of_unlike_sites_e": {"I1": -0.72, "I2": -0.51, "I3": -0.87}, "mean_basin_volumes_Å3": {"K": 22.3, "Li": 4.1, "Ag": 21.6, "I": 50.2}}, "structure": {"cell": {"a": 9.176, "b": 4.379, "c": 10.553, "beta": 106.26}, "sites": [["K", "2e", 0.1837, 0.25, 0.2258], ["Li", "2e", 0.1178, 0.25, 0.6175], ["Ag", "2e", 0.6151, 0.25, 0.0819], ["I", "2e", 0.1302, 0.25, 0.8798], ["I", "2e", 0.5289, 0.25, 0.7994], ["I", "2e", 0.7968, 0.25, 0.5012]], "relaxed_in": "r²SCAN+rVV10", "starting_structure": "a calculated one from the Alexandria database"}, "ground_state": {"method": "r²SCAN+rVV10", "program": "our DFT code", "energy_above_hull_meV_per_atom": 34, "magnetic_order": "none"}, "notes_on_the_results": {"notes": ["The basins leave out 2% of the cell, where the density is under 0.001 electrons per bohr³."]}, "run_times": {"this_property": ["Our DFT code, r²SCAN+rVV10 single point with Bader charges (12 atoms, 100 k-points): 21 s on 16 vCPUs (Intel Xeon)."]}}